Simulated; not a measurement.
{"formula": "ScO2", "space_group": "C2/m", "property": "electronic permittivity and Born charges", "method": {"name": "HSE06 perturbation theory, with the ions held, on the structure from r²SCAN", "program": "dft", "known_error": "In our tests of HSE06 on 19 crystals without moments, the electronic permittivity was typically 2% from the measured one, and at worst 35% too low."}, "notes": ["The indices and the reflectance, at normal incidence, hold well below the gap and above the vibrations, and the polarisability is by Clausius and Mossotti's relation. A single permittivity is a mean over directions, and the single index and the reflectance follow from the mean electronic permittivity. The principal indices are listed lowest first, and the birefringence is their spread.", "Tensors have x along a and y in the plane of a and b, and a Born tensor is that of the atom at its site's listed position, with a row for each direction of the field. An element's sites are numbered in the structure's order.", "The structure's stability wasn't tested in HSE06.", "The remaining notes are on the crystal's structure and ground state.", "The gap in r²SCAN is typically 20 to 30% too narrow, by our tests."], "values": {"electronic_permittivity": 4.08, "refractive_index": 2.02, "principal_refractive_indices": [1.956, 1.972, 2.128], "birefringence": 0.173, "reflectance_below_the_gap": 0.114, "electronic_polarisability_Å3_per_formula_unit": 3.82, "electronic_permittivity_tensor": [[4.43, 0, -0.23], [0, 3.82, 0], [-0.23, 0, 3.99]], "born_charges_e": [{"site": "Sc", "mean": 3.65, "tensor": [[3.71, 0, -0.05], [0, 3.57, 0], [0.02, 0, 3.65]]}, {"site": "O1", "mean": -2.35, "tensor": [[-2.66, 0, 0.12], [0, -2.25, 0], [0.11, 0, -2.15]]}, {"site": "O2", "mean": -1.29, "tensor": [[-1.05, 0, -0.08], [0, -1.32, 0], [-0.13, 0, -1.5]]}]}, "structure": {"cell": {"a": 6.569, "b": 3.368, "c": 5.746, "beta": 95.8}, "sites": [["Sc", "4i", 0.1784, 0, 0.2254], ["O", "4i", 0.1426, 0, 0.8536], ["O", "4i", 0.4012, 0, 0.5452]], "relaxed_in": "r²SCAN", "starting_structure": "a calculated one from the Open Quantum Materials Database"}, "ground_state": {"method": "r²SCAN", "program": "dft", "energy_above_hull_meV_per_atom": 77, "magnetic_order": "none"}, "run_times": {"this_property": ["HSE06 single point (6 atoms, 50 k-points): 8 s on 16 vCPUs (AMD EPYC).", "HSE06 DFPT permittivity and Born charges with their ground state (6 atoms, 50 k-points, 72-point k-mesh for the field's response in a reduced basis, 480-point k-mesh for the sum of the electric susceptibility, 48-point k-mesh for the exact exchange in that response): 7.5 min on 16 vCPUs (AMD EPYC).", "Together these used 2.0 vCPU-hours."]}}